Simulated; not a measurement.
{"formula": "Ba4Au3Ge20", "space_group": "Pm-3n", "property": "sound speeds, the Debye temperature, and rough estimates of the thermal conductivity", "method": {"name": "Christoffel's equation for sound, starting from the crystal as relaxed in vdW-DF3-opt2", "program": "VASP 6.6.1", "in_general": "The elastic constants, from strained cells in the ground state's own method, give the speeds and the Debye temperature. Cahill's model gives the conductivity of a glass, and Slack's formula a rough one for the crystal, with no scattering calculated and the anharmonicity guessed from Poisson's ratio. In our test on 51 measured crystals, with r²SCAN's elastic constants, Slack's was typically off by a factor of 2.6, either way. The ground state's own program gives the stresses. Our own scripts fit the elastic constants to them, and apply the published formulas."}, "structure": {"cell": {"a": 10.881}, "sites": [["Ba", "2a", 0, 0, 0], ["Ba", "6c", 0.25, 0, 0.5], ["Au", "6d", 0.25, 0.5, 0], ["Ge", "16i", 0.1831, 0.1831, 0.1831], ["Ge", "24k", 0, 0.1166, 0.3093]], "relaxed_in": "vdW-DF3-opt2", "starting_structure": "a calculated one from the Materials Project"}, "values": {"longitudinal_sound_speed_of_a_polycrystal_in_km/s": null, "shear_sound_speed_of_a_polycrystal_in_km/s": null, "Debye_mean_of_the_sound_speeds_in_km/s": null, "highest_sound_speed_in_any_direction_in_km/s": null, "lowest_sound_speed_in_any_direction_in_km/s": null, "acoustic_impedance_of_a_polycrystal_in_MRayl": null, "Debye_temperature_from_the_elastic_constants_in_K": null, "least_lattice_thermal_conductivity_at_300_K_by_Cahill's_model_in_W/(m_K)": null, "lattice_thermal_conductivity_at_300_K_by_Slack's_formula_in_W/(m_K)": null}, "notes_on_the_results": {"notes": ["Sound, from the elastic constants by VASP's vdW-DF3-opt2: not settled, since a strained cell's calculation failed."]}, "run_times": {"this_calculation": ["The learned potential PET-OMat, finite-difference Hessian to precondition DFT's relaxation (54 atoms): 14 s on 4 vCPUs (AMD EPYC).", "VASP, vdW-DF3-opt2 relaxation in a fixed cell for the elastic constants, unfinished (54 atoms, 6×6×6 k-mesh): 10 h on 32 vCPUs (AMD EPYC).", "Together these used 320 vCPU-hours."]}}